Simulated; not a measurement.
{"subject": "Diffusion of one Cu adatom on Co(0001) with Zr in a quarter of its top layer", "series": ["Adatoms on Co(0001) with Zr in a quarter of its top layer, in which the adatom changes", "Cu adatoms on Co(0001), with a solute in a quarter of its top layer, in which the solute changes"], "substrate": "The cell has Co₆₀Zr₄ and one adatom, in 10.06 × 10.06 Å at 60°, and is 22.0 Å high. It was cut from the hcp crystal (a = 2.516 Å in RPBE, and r²SCAN+rVV10's c/a of 1.626), with close-packed rows along x, and its lowest 32 atoms are held. The added element's arrangement is a chosen model, p(2×2), and wasn't compared with others, such as mixed, clustered or misfitted ones. In RPBE the slab's moments of over 0.3 μB are of both signs. The clean slab was relaxed in each semilocal method, also from one random shake, which found nothing lower by over 0.02 eV. No other reconstruction was tried, whatever the real face does.", "method": {"RPBE": "Plane-wave PAW in the DFT code, with a cutoff of 420 eV (the middle of a smooth one), 3 × 3 k-points centred on Γ, Gaussian smearing of 0.15 eV extrapolated to zero, and a dipole correction. Spin is collinear, with a free moment. Each site and saddle is converged to 0.03 eV/Å on DFT's own forces, and each saddle's DFT curvature along its path is negative or nearly zero, unless a doubt says otherwise. Forces had an SCF tolerance of 1e-6 eV an atom, which is looser than the default. Each energy had the default, and the program's search for lower electronic states. In a magnetic slab that search keeps the order of the slab's moments.", "r²SCAN+rVV10": "Converged in the same way at its own lattice constant (-2.1%), with a cutoff of 510 eV. Its points began at RPBE's, and it had no search of its own for other sites or paths.", "search": "The learned potential PET-OMat-S v1.0.0, corrected to this case's 15 RPBE points, proposed the structures. From 10 unlike places it found 2 sites and traced 1 path between sites, and 5 exchanges with one surface atom, of which DFT followed the lowest if it came within about 0.6 eV of the hops. Every energy here is DFT's, but which sites a saddle joins, and the stability of each point in other directions, rest on that corrected potential. An exchange that DFT didn't follow can still end far below the adatom's lowest site.", "left_out": "The energies have no zero-point or thermal part, and no spin–orbit coupling. The cell is neutral, and the surface has no defects but those named."}, "known_errors": ["No measurement on a strained, capped, alloyed or partly covered metal was compared. Against 87 measured barriers on flat faces, mostly of metals, r²SCAN+rVV10's median error is 26% (0.08 eV), more often too high than too low, which misses our mark of 20%. Between cases that share an adatom or a substrate and differ by over 0.1 eV, it has the right order in 169 of 186 pairs, with a mean error of 47% of the mean difference. The measurements have errors too, and those of different laboratories sometimes differ severalfold. On the 67 that all three have, the median errors are 25% in r²SCAN+rVV10, 26% in PBEsol and 19% in RPBE.", "Against 26 measured adsorption energies of metal atoms, nearly all on metals, r²SCAN+rVV10's median error is 26% (0.53 eV; always guessing the measured median gives 15%), and it binds too strongly in 21. That misses our mark of 10%.", "A harder search from other starts, begun on another potential, was made for 24 random cases of this sort. It changed none of 31 barriers by over 0.03 eV, and 2 more had a value in only one of the searches. Rearranged structures are only met by chance, and it met one over 0.1 eV below the usual search's lowest in 1 of those cases. In one its lowest site was 1.6 eV (20%) higher.", "In 15 random cases on flat metals, two more layers with a finer k-mesh and more vacuum changed barriers by a mean of 0.01 eV (2% of their mean size) and at most 0.03 eV, and adsorption energies by a mean of 0.04 eV (1% or less of their mean size) and at most 0.14 eV. In 1 case the larger cell gave no barrier. In one more the two cells' lowest sites were unlike structures, 2.8 eV apart.", "In 11 random cases on flat metals, a wider cell changed barriers by a mean of 0.01 eV (3% of their mean size) and at most 0.07 eV, and adsorption energies by a mean of 0.04 eV (1% of their mean size) and at most 0.11 eV. In one more the two cells' lowest sites were unlike structures, 1.1 eV apart."], "meanings": "An adsorption energy is from the clean slab and the free atom, and is negative where the atom binds. A barrier for hopping is the highest saddle on the lowest route that was found from the adatom's lowest site to a copy of it, less that site's energy. A structure counts as rearranged, and not as a site, if an atom of the slab has left its place, or if the adatom lies over 2 Å below where it would touch the slab from above (by covalent radii).", "energies_eV": {"barrier for hopping, in the easiest direction": {"RPBE": 0.583, "r²SCAN+rVV10": 0.743}, "adsorption energy": {"RPBE": -2.989, "r²SCAN+rVV10": -3.89}}, "rates_per_second": {"about": "At 25, 100, 250 and 400 °C, for crossing one copy of that saddle from the site that its barrier counts from, by transition-state theory with no tunnelling or recrossing. Every method takes RPBE's prefactors, which treat the adatom alone, on a held slab, as a quantum harmonic oscillator. The prefactors haven't been checked against measurements, and an error of 0.1 eV in a barrier changes a rate 49-fold at 25 °C and 5.6-fold at 400 °C.", "hopping, in the easiest direction": {"prefactor": "3.9e12, 3.9e12, 3.9e12, 3.9e12 (from vibrations of 2.7, 2.7 and 5.1 THz at the site, and 1.9 and 5.1 THz across the saddle)", "RPBE": "5.4e2, 5.2e4, 9.3e6, 1.7e8", "r²SCAN+rVV10": "1.1e0, 3.6e2, 2.7e5, 1.1e7"}}, "routes_in_RPBE": {"barrier for hopping, in the easiest direction": "Routes of this height span the whole plane. On the corrected potential one of them has 2 moves, of 2.9 and 2.9 Å, and advances by (-2.5, -4.3) Å."}, "sites_and_saddles_in_RPBE": {"lowest site": {"place": "an fcc hollow (above no atom of the second layer)", "nearest_neighbours_A": "3 Co at 2.46, 3 Zr at 3.15", "height_over_the_clean_slab's_outermost_atom_A": 1.29, "most_displaced_atom_of_the_slab": "Co, by 0.05 Å", "adatom's_Bader_charge_e": -0.35, "adatom's_Hirshfeld_moment_muB_along_the_top_layer's": -0.01, "change_in_the_work_function_eV": 0.1, "atoms_around_the_adatom_A": "Cu 0.00 0.00 0.00; Co -1.30 0.75 -1.95; Co 0.00 -1.50 -1.95; Co 1.30 0.75 -1.95; Zr -2.49 -1.44 -1.27; Zr 0.00 2.88 -1.27; Zr 2.50 -1.44 -1.27; Co -1.27 -0.73 -3.92; Co 0.00 1.46 -3.92; Co 1.27 -0.73 -3.92"}, "saddle of the hop": {"energy_over_the_lowest_site_eV": 0.583, "place": "the site atop an atom", "nearest_neighbours_A": "1 Co at 2.30, 2 Zr at 2.97", "height_over_the_clean_slab's_outermost_atom_A": 1.57, "most_displaced_atom_of_the_slab": "Co, by 0.07 Å", "adatom's_Bader_charge_e": -0.31, "adatom's_Hirshfeld_moment_muB_along_the_top_layer's": 0.02, "change_in_the_work_function_eV": 0.09, "adatom's_rough_share_of_the_motion_along_the_path": 0.95, "atoms_around_the_adatom_A": "Cu 0.00 0.00 0.00; Co 0.00 0.00 -2.30; Zr -1.27 2.18 -1.57; Zr 1.25 -2.19 -1.57; Co 1.26 2.17 -2.22; Co 2.51 0.00 -2.22; Co -1.27 -2.19 -2.22; Co -2.53 -0.01 -2.22"}, "other site 1": {"energy_over_the_lowest_site_eV": 0.003, "place": "an hcp hollow (above an atom of the second layer)", "nearest_neighbours_A": "3 Co at 2.45, 3 Zr at 3.16", "height_over_the_clean_slab's_outermost_atom_A": 1.29, "most_displaced_atom_of_the_slab": "Co, by 0.03 Å", "adatom's_Bader_charge_e": -0.34, "adatom's_Hirshfeld_moment_muB_along_the_top_layer's": 0.0, "change_in_the_work_function_eV": 0.08, "atoms_around_the_adatom_A": "Cu 0.00 0.00 0.00; Co 1.29 -0.74 -1.95; Co 0.00 1.49 -1.95; Co -1.29 -0.74 -1.95; Zr 2.50 1.44 -1.27; Zr 0.00 -2.89 -1.27; Zr -2.50 1.44 -1.27; Co 0.00 0.00 -3.92"}}, "clean_surface": {"work_function_eV": {"RPBE": 3.35, "r²SCAN+rVV10": 3.14}, "top_layer's_d_band_centre_from_the_Fermi_level_eV": {"RPBE": {"Zr": 0.72}}, "largest_Hirshfeld_moment_of_an_atom_muB": {"RPBE": 1.79, "r²SCAN+rVV10": 1.86}}, "free_atom": {"moment_muB": {"RPBE": 1.0, "r²SCAN+rVV10": 1.0}}, "run_times": ["r²SCAN+rVV10 relaxation of a bulk metal in the DFT code (2 atoms): 14 s on 8 vCPUs (AMD EPYC).", "r²SCAN+rVV10 relaxation of a clean slab (64 atoms): 431 s on 16 vCPUs (AMD EPYC).", "RPBE relaxation of a bulk metal in the DFT code (2 atoms): 13 s on 8 vCPUs (AMD EPYC).", "RPBE relaxation of a clean slab, 2 runs (64 atoms): 62 to 319 s each on 16 vCPUs (Intel Xeon, Intel Xeon 6975P-C).", "search for sites and paths on the learned potential PET-OMat-S v1.0.0 (65 atoms): 234 s on 8 vCPUs (Intel Xeon).", "RPBE single points that steer the search in the DFT code, 4 runs (65 atoms): 130 to 183 s each on 16 vCPUs (AMD EPYC).", "search for sites and paths on the learned potential PET-OMat-S v1.0.0, corrected to the DFT points so far, 2 runs (65 atoms): 164 to 291 s each on 8 vCPUs (AMD EPYC).", "RPBE points that settle a minimum, and its search for lower states, in the DFT code, 2 runs (65 atoms): 422 to 545 s each on 16 vCPUs (AMD EPYC 9755, Intel Xeon).", "RPBE points that settle a saddle, and its search for lower states, in the DFT code (65 atoms): 547 s on 16 vCPUs (Intel Xeon).", "RPBE single point of a clean slab, with the search for lower states, in the DFT code (64 atoms): 145 s on 16 vCPUs (AMD EPYC 9R45).", "RPBE states of a free atom in the DFT code (1 atoms): 11 s on 8 vCPUs (AMD EPYC).", "RPBE single points for the adatom's vibrations in the DFT code, 2 runs (65 atoms): 500 to 572 s each on 16 vCPUs (Intel Xeon, Intel Xeon 6975P-C).", "r²SCAN+rVV10 single point of a clean slab, with the search for lower states, in the DFT code (64 atoms): 361 s on 16 vCPUs (AMD EPYC).", "r²SCAN+rVV10 states of a free atom in the DFT code (1 atoms): 30 s on 8 vCPUs (AMD EPYC).", "r²SCAN+rVV10 points that settle a minimum, and its search for lower states, in the DFT code, 2 runs (65 atoms): 554 to 1,522 s each on 16 vCPUs (Intel Xeon).", "r²SCAN+rVV10 points that settle a saddle, and its search for lower states, in the DFT code (65 atoms): 1,642 s on 16 vCPUs (Intel Xeon)."]}